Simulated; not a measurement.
{"formula": "Ag2Zn2Al", "space_group": "C2/c", "property": "orbital make-up of the electronic states", "method": {"name": "r²SCAN, with Löwdin's projections of the states", "program": "our DFT code", "known_error": "In our tests on 61 crystals, our DFT code and VASP agreed within 0.05 eV on a centre and 1 point on a share nine times in ten, but another choice of orbitals often changes a share by 10 to 60% of itself, and typically moves a centre by 0.1 eV, or by 0.3 for an early metal's d and 0.7 for a metal's p."}, "notes": ["Our DFT code projects the states on free atoms' orbitals, made orthogonal by Löwdin's method, and our own script averages over energy, so counts and shares are approximate.", "A shell's centre is the mean energy of the middle 80% of its filled states, over all its element's atoms, and its marks are the means around their 10% and 90% points. Its count includes its share of the bonds, so a formally empty shell has one too.", "In our tests against measurement (in arXiv:1505.05245 and arXiv:2007.11150), r²SCAN put the d states of Zn and Cd 1.6 to 3.2 eV too high.", "Energies are from the Fermi level, and states are counted down to −12 eV, or −17 for Zn 3d and Al 3p. A shell may have gaps between its marks, so its centre is a mean and needn't be a level. Weight in a distant band can pull a mark far out, and the centre too.", "Densities of states are of both spins, and are converged to about 5%, except beside narrow peaks and in dips. Those at the Fermi level are averaged over about 0.1 eV, so beside a steep edge they take in its tail."], "caution": "Some of these results are doubtful; see the notes after them.", "structure": {"cell": {"a": 9.313, "b": 4.969, "c": 7.191, "beta": 110.77}, "sites": [["Ag", "8f", 0.1943, 0.1581, 0.1491], ["Zn", "8f", 0.1011, 0.3396, 0.4511], ["Al", "4e", 0, 0.8266, 0.25]], "relaxed_in": "r²SCAN", "starting_structure": "a calculated one from the Alexandria database"}, "values": {"filled_shells": {"Ag 4d": {"electrons_per_atom": 9.8, "centre_eV": -5.69, "lower_mark_eV": -7.0, "upper_mark_eV": -4.4}, "Zn 3d": {"electrons_per_atom": 10.0, "centre_eV": -7.96, "lower_mark_eV": -8.3, "upper_mark_eV": -7.2}, "Al 3p": {"electrons_per_atom": 3.1, "centre_eV": -3.8, "lower_mark_eV": -7.9, "upper_mark_eV": -0.7}}, "states_at_the_fermi_level_per_eV_per_atom": 0.22, "mean_states_per_eV_per_atom_in_ranges_from_the_fermi_level": {"−1.5 to 0 eV": 0.27, "−0.3 to 0 eV": 0.23, "0 to 0.3 eV": 0.21, "0 to 1.5 eV": 0.22}, "shares_at_the_fermi_level_percent": {"Al 3p": 34, "Ag 4d": 8, "Zn 3d": 1, "the rest": 57}, "states_at_the_fermi_level_per_eV_per_atom_of_its_element": {"Ag 4d": 0.041, "Zn 3d": 0.006, "Al 3p": 0.37}}, "ground_state": {"method": "r²SCAN", "program": "our DFT code", "energy_above_hull_meV_per_atom": 13, "magnetic_order": "none"}, "notes_on_the_results": {"notes": ["Within 1.5 eV of the Fermi level the density of states, per eV and atom and averaged over about 0.1 eV, is highest (0.32) at +1.40 eV. Within 1.5 eV of the Fermi level it is lowest (0.14) at +0.70 eV.", "The rest of the states lies in shells that aren't named, such as most elements' outer s, or in no orbital, as between the atoms. At the Fermi level it is so large that the named shells are a poor description. Most metals' empty p shells aren't projected on, so their neighbours' counts and shares take in part of that weight."]}, "run_times": {"this_property": ["Our DFT code, r²SCAN single point with density of states (10 atoms, 384 k-points, 2,250-point k-mesh for the density of states): 34 s on 16 vCPUs (AMD EPYC)."]}}